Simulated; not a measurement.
{"series": "Monolayers with W on the site of an anion beside a vacancy on the site of an anion across the layer", "what_changes": "the host", "about": "These values are gathered from the members' own records, and the series may have further members that aren't given here. A pair of members is compared in the methods that have both. The methods disagree on it if two put it in opposite orders, each by more than any stated margin, and it's otherwise too close to tell if one is within that margin. Signs are counted likewise. A percentage is null where the mean size is within the margin. Agreement between methods doesn't show that they're right.", "quantities": [{"quantity": "the neutral defect's formation energy, with every element from its own phase, in eV", "methods_and_checks": ["Plane-wave DFT, of single defects or pairs in free-standing monolayers, in cells of 72 to 252 sites at Γ, with no spin–orbit coupling. Each charge's lowest shape and spin was searched for, and charged cells are corrected to a lone defect. HSE06, r²SCAN+rVV10 and rev-vdW-DF2 are relaxed on their own lattices. The screened hybrid, whose exact exchange follows the sheet's screening, is a single point on HSE06's structure. X_Y is X on a site of Y, v a vacancy, ad an adatom and i an interstitial. The levels missed their lab check, by about 15% of the gap against 12 that were measured on substrates, and ordered those no better than chance. HSE06's type of doping was right in 24 of 26 cases. No formation energy was checked against a measurement."], "members": [{"member": "W_S–v_S(across) in WS₂", "HSE06": 9.74, "r²SCAN+rVV10": 9.79, "rev-vdW-DF2": 9.27}, {"member": "W_Se–v_Se(across) in WSe₂", "HSE06": 8.68, "r²SCAN+rVV10": 8.62, "rev-vdW-DF2": 8.0}], "agreement": {"margin": 0.1, "all methods": {"on_each_member's_sign": {"agree": 2, "disagree": 0}, "on_each_pair's_order": {"agree": 1, "disagree": 0}}, "r²SCAN+rVV10 against HSE06": {"on_each_member's_sign": {"agree": 2, "disagree": 0}, "on_each_pair's_order": {"agree": 1, "disagree": 0}, "mean_difference": -0.005, "mean_absolute_difference_as_percent_of_the_mean_size": 0.6, "mean_absolute_difference_in_changes_between_members_as_percent_of_their_mean_size": 10.4}, "rev-vdW-DF2 against HSE06": {"on_each_member's_sign": {"agree": 2, "disagree": 0}, "on_each_pair's_order": {"agree": 1, "disagree": 0}, "mean_difference": -0.575, "mean_absolute_difference_as_percent_of_the_mean_size": 6.2, "mean_absolute_difference_in_changes_between_members_as_percent_of_their_mean_size": 19.8}}}, {"quantity": "the (+1/0) level, in eV above the middle of each method's own gap", "methods_and_checks": ["Plane-wave DFT, of single defects or pairs in free-standing monolayers, in cells of 72 to 252 sites at Γ, with no spin–orbit coupling. Each charge's lowest shape and spin was searched for, and charged cells are corrected to a lone defect. HSE06, r²SCAN+rVV10 and rev-vdW-DF2 are relaxed on their own lattices. The screened hybrid, whose exact exchange follows the sheet's screening, is a single point on HSE06's structure. X_Y is X on a site of Y, v a vacancy, ad an adatom and i an interstitial. The levels missed their lab check, by about 15% of the gap against 12 that were measured on substrates, and ordered those no better than chance. HSE06's type of doping was right in 24 of 26 cases. No formation energy was checked against a measurement."], "members": [{"member": "W_S–v_S(across) in WS₂", "note": "HSE06's gap is 2.36 eV.", "HSE06": -0.59, "screened hybrid": -0.57, "r²SCAN+rVV10": -0.58, "rev-vdW-DF2": -0.63}, {"member": "W_Se–v_Se(across) in WSe₂", "note": "HSE06's gap is 2.08 eV.", "HSE06": -0.65, "screened hybrid": -0.63, "r²SCAN+rVV10": -0.63, "rev-vdW-DF2": -0.65}], "agreement": {"margin": 0.1, "all methods": {"on_each_member's_sign": {"agree": 2, "disagree": 0}, "on_each_pair's_order": {"agree": 0, "disagree": 0, "too_close_to_tell": 1}}, "screened hybrid against HSE06": {"on_each_member's_sign": {"agree": 2, "disagree": 0}, "on_each_pair's_order": {"agree": 0, "disagree": 0, "too_close_to_tell": 1}, "mean_difference": 0.02, "mean_absolute_difference_as_percent_of_the_mean_size": 3.2, "mean_absolute_difference_in_changes_between_members_as_percent_of_their_mean_size": null}, "r²SCAN+rVV10 against HSE06": {"on_each_member's_sign": {"agree": 2, "disagree": 0}, "on_each_pair's_order": {"agree": 0, "disagree": 0, "too_close_to_tell": 1}, "mean_difference": 0.015, "mean_absolute_difference_as_percent_of_the_mean_size": 2.4, "mean_absolute_difference_in_changes_between_members_as_percent_of_their_mean_size": null}, "rev-vdW-DF2 against HSE06": {"on_each_member's_sign": {"agree": 2, "disagree": 0}, "on_each_pair's_order": {"agree": 0, "disagree": 0, "too_close_to_tell": 1}, "mean_difference": -0.02, "mean_absolute_difference_as_percent_of_the_mean_size": 3.2, "mean_absolute_difference_in_changes_between_members_as_percent_of_their_mean_size": null}}}, {"quantity": "the (0/-1) level, in eV above the middle of each method's own gap", "methods_and_checks": ["Plane-wave DFT, of single defects or pairs in free-standing monolayers, in cells of 72 to 252 sites at Γ, with no spin–orbit coupling. Each charge's lowest shape and spin was searched for, and charged cells are corrected to a lone defect. HSE06, r²SCAN+rVV10 and rev-vdW-DF2 are relaxed on their own lattices. The screened hybrid, whose exact exchange follows the sheet's screening, is a single point on HSE06's structure. X_Y is X on a site of Y, v a vacancy, ad an adatom and i an interstitial. The levels missed their lab check, by about 15% of the gap against 12 that were measured on substrates, and ordered those no better than chance. HSE06's type of doping was right in 24 of 26 cases. No formation energy was checked against a measurement."], "members": [{"member": "W_S–v_S(across) in WS₂", "note": "HSE06's gap is 2.36 eV.", "HSE06": 0.85, "screened hybrid": 0.83, "r²SCAN+rVV10": 0.81, "rev-vdW-DF2": 0.84}, {"member": "W_Se–v_Se(across) in WSe₂", "note": "HSE06's gap is 2.08 eV.", "HSE06": 0.6, "screened hybrid": 0.61, "r²SCAN+rVV10": 0.61, "rev-vdW-DF2": 0.65}], "agreement": {"margin": 0.1, "all methods": {"on_each_member's_sign": {"agree": 2, "disagree": 0}, "on_each_pair's_order": {"agree": 1, "disagree": 0}}, "screened hybrid against HSE06": {"on_each_member's_sign": {"agree": 2, "disagree": 0}, "on_each_pair's_order": {"agree": 1, "disagree": 0}, "mean_difference": -0.005, "mean_absolute_difference_as_percent_of_the_mean_size": 2.1, "mean_absolute_difference_in_changes_between_members_as_percent_of_their_mean_size": 12.0}, "r²SCAN+rVV10 against HSE06": {"on_each_member's_sign": {"agree": 2, "disagree": 0}, "on_each_pair's_order": {"agree": 1, "disagree": 0}, "mean_difference": -0.015, "mean_absolute_difference_as_percent_of_the_mean_size": 3.4, "mean_absolute_difference_in_changes_between_members_as_percent_of_their_mean_size": 20.0}, "rev-vdW-DF2 against HSE06": {"on_each_member's_sign": {"agree": 2, "disagree": 0}, "on_each_pair's_order": {"agree": 1, "disagree": 0}, "mean_difference": 0.02, "mean_absolute_difference_as_percent_of_the_mean_size": 4.1, "mean_absolute_difference_in_changes_between_members_as_percent_of_their_mean_size": 24.0}}}]}